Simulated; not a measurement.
{"formula": "Y6Ni2Sb", "space_group": "Immm", "property": "relaxed structure and formation energy", "method": {"name": "r²SCAN", "program": "dft", "known_error": "On alloys and other crystals with few anions or none in our tests, it missed measured formation enthalpies by 0.05 eV per atom and volumes by 1.5% on average. Its competing phases and elements may have used any of our builds. Put on one zero, their energies agreed within 0.13 meV per atom in nine of ten, but about one magnetic run in fifty ended in another state."}, "notes": ["A learned potential took the relaxation's first steps, and DFT finished it. No distortion of lower symmetry was looked for, except any that an order of spins or orbitals brings, so the crystal may be unstable against one.", "The values with spin–orbit coupling rest on a further run, with no atom moved. All the others leave it out.", "The hull is built from a list of measured and predicted phases of these elements, in the same method. Most of those were relaxed by a learned potential and then loosely by DFT, which in a few left the potential's cell as it was.", "In our tests the cohesive energies of 22 transition metals missed by 0.4 eV per atom on average, and a compound carries its elements' errors in proportion.", "The states at the Fermi level are averaged over about 0.1 eV.", "A label such as Y1 counts that element's sites, in the structure's order.", "The formation energy is relative to hcp Y (ferromagnetic in r²SCAN, unlike the real metal; the moments lower that metal by about 40 meV per Y atom), ferromagnetic fcc Ni and rhombohedral Sb.", "Our list of phases has no other structure of this formula, so none was compared."], "values": {"formation_energy_eV_per_atom": -0.447, "energy_above_hull_meV_per_atom": 63, "cohesive_energy_eV_per_atom": 4.51, "band_gap_eV": 0.0, "states_at_fermi_level_per_eV_per_atom": 0.83, "unenhanced_sommerfeld_coefficient_mJ_per_K2_per_mol_of_atoms": 1.96, "density_g_per_cm3": 5.51, "volume_Å3_per_atom": 25.88, "magnetic_order": "none", "formation_energy_with_spin_orbit_eV_per_atom": -0.448, "band_gap_with_spin_orbit_eV": 0.0, "states_at_fermi_level_with_spin_orbit_per_eV_per_atom": 0.83, "dimensions_of_bonding": 3, "is_polar": false, "nearest_neighbours_Å": {"Ni–Ni": 2.53, "Y–Ni": 2.71, "Y–Sb": 3.05}, "neighbours": {"Y1": "2 Ni at 2.72 and 3.28 Å, 2 Sb at 3.05 and 3.46 Å and 8 Y at 3.43 to 3.68 Å", "Y2": "3 Ni (1 at 2.71 and 2 at 2.86 Å), 1 Sb at 3.38 Å and 10 Y at 3.43 to 3.77 Å", "Y3": "3 Ni (2 at 2.88 and 1 at 3.26 Å, the nearest two 52° apart), 2 Sb at 3.28 and 3.68 Å and 10 Y at 3.55 to 3.78 Å", "Ni1 and Ni2": "8 Y (6 at 2.71 to 2.88 and 2 at 3.26 to 3.28 Å) and 1 Ni at 2.53 to 2.83 Å", "Sb1": "12 Y (4 at 3.38, 4 at 3.46 and 4 at 3.68 Å) [icosahedron]", "Sb2": "8 Y (4 at 3.05 and 4 at 3.28 Å)"}, "shortest_distances_of_other_pairs_Å": {"Ni–Sb": 3.52}, "lowest_mixture_of_other_formulas": [{"formula": "Y5NiSb2", "space_group": "Pnma", "share_of_atoms": 0.381, "formation_energy_eV_per_atom": -0.849, "structure_is_by_analogy": true}, {"formula": "Y3Ni", "space_group": "Pnma", "share_of_atoms": 0.318, "formation_energy_eV_per_atom": -0.206, "structure_is_from": "the Materials Project"}, {"formula": "Y12Ni6Sb", "space_group": "Im-3", "share_of_atoms": 0.302, "formation_energy_eV_per_atom": -0.406, "structure_is_from": "Alexandria"}], "energy_above_that_mixture_meV_per_atom": 63}, "structure": {"cell": {"a": 9.297, "b": 9.861, "c": 10.163}, "sites": [["Y", "8l", 0, 0.2943, 0.2243], ["Y", "8m", 0.189, 0, 0.1725], ["Y", "8n", 0.2966, 0.3202, 0], ["Ni", "4g", 0, 0.1432, 0], ["Ni", "4i", 0, 0, 0.3757], ["Sb", "2b", 0, 0.5, 0.5], ["Sb", "2d", 0.5, 0, 0.5]], "relaxed_in": "r²SCAN", "before_relaxation": {"source": "a calculated one from the Alexandria database", "space_group": "Immm", "cell": {"a": 9.292, "b": 9.829, "c": 10.225}, "sites": [["Y", "8l", 0, 0.2969, 0.2295], ["Y", "8m", 0.1883, 0, 0.173], ["Y", "8n", 0.2936, 0.3188, 0], ["Ni", "4g", 0, 0.1492, 0], ["Ni", "4i", 0, 0, 0.3769], ["Sb", "2b", 0, 0.5, 0.5], ["Sb", "2d", 0.5, 0, 0.5]]}}, "notes_on_the_results": {"notes": ["No lower state came from starting with parallel or opposed spins."]}, "run_times": {"relaxation_and_ground_state": ["The learned potential PET-OMat, first guess at the structure, which DFT may not use (18 atoms): 7 s on 4 vCPUs (Intel Xeon).", "r²SCAN single point, 2 runs (18 atoms): 34 s (72 k-points, light settings) and 2.4 min (3×3×3 k-mesh, spin-polarised) on 4 vCPUs (Intel Xeon).", "r²SCAN single point, 19 runs: from 10 s to 51 s (both of those: 18 atoms, 72 k-points, spin-polarised, light settings) on 16 vCPUs, summing to 8.0 min.", "r²SCAN relaxation (18 atoms, 96 k-points, 5 steps): 13 s on 16 vCPUs (AMD EPYC).", "r²SCAN single point with band energies (18 atoms, 96 k-points, bands at 107 k-points): 24 s on 16 vCPUs (AMD EPYC).", "r²SCAN single point with density of states (18 atoms, 45 k-points, 360-point k-mesh for the density of states): 12 s on 16 vCPUs (AMD EPYC).", "r²SCAN+SOC single point with density of states (18 atoms, 45 k-points, 360-point k-mesh for the density of states): 34 s on 16 vCPUs (AMD EPYC).", "Together these used 2.7 vCPU-hours."]}}